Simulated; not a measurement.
{"formula": "Sc3FeAl3Sn2", "space_group": "P-62m", "property": "orbital make-up of the electronic states", "method": {"name": "r²SCAN, with Löwdin's projections of the states", "program": "our DFT code", "known_error": "In our tests on 61 crystals, our DFT code and VASP agreed within 0.05 eV on a centre and 1 point on a share nine times in ten, but another choice of orbitals often changes a share by 10 to 60% of itself, and typically moves a centre by 0.1 eV, or by 0.3 for an early metal's d and 0.7 for a metal's p."}, "notes": ["Our DFT code projects the states on free atoms' orbitals, made orthogonal by Löwdin's method, and our own script averages over energy, so counts and shares are approximate.", "A shell's centre is the mean energy of the middle 80% of its filled states, over all its element's atoms, and its marks are the means around their 10% and 90% points. Its count includes its share of the bonds, so a formally empty shell has one too.", "Energies are from the Fermi level, and states are counted down to −12 eV, or −17 for Sc 3d, Al 3p, Sn 5s and Sn 5p. A shell may have gaps between its marks, so its centre is a mean and needn't be a level. Weight in a distant band can pull a mark far out, and the centre too.", "Densities of states are of both spins, and are converged to about 5%, except beside narrow peaks and in dips. Those at the Fermi level are averaged over about 0.1 eV, so beside a steep edge they take in its tail.", "The rest of the states lies in shells that aren't named, such as most elements' outer s, or in no orbital, as between the atoms. Most metals' empty p shells aren't projected on, so their neighbours' counts and shares take in part of that weight.", "The d shell of Sc is wide enough to take in part of the neighbours' states, so its weight in the filled states and at the Fermi level can be too high.", "These states are calculated without spin–orbit coupling, which would split Sn 5p.", "The remaining notes are on the crystal's structure and ground state.", "r²SCAN puts the magnetic metals Cr, Fe and Co too low in energy beside many of their compounds, so one that has been made can seem unstable, most of all where that element is among its competing phases.", "r²SCAN can give a metal moments that are too large, or that the real one lacks, and can choose the wrong order."], "values": {"filled_shells": {"Sc 3d": {"electrons_per_atom": 1.9, "centre_eV": -1.8, "lower_mark_eV": -5.3, "upper_mark_eV": -0.4}, "Fe 3d": {"electrons_per_atom": 7.0, "centre_eV": -1.55, "lower_mark_eV": -2.9, "upper_mark_eV": -0.4}, "Al 3p": {"electrons_per_atom": 2.3, "centre_eV": -3.35, "lower_mark_eV": -7.8, "upper_mark_eV": -0.9}, "Sn 5s": {"electrons_per_atom": 1.3, "centre_eV": -7.99, "lower_mark_eV": -9.6, "upper_mark_eV": -3.7}, "Sn 5p": {"electrons_per_atom": 3.2, "centre_eV": -2.8, "lower_mark_eV": -5.8, "upper_mark_eV": -0.8}}, "states_at_the_fermi_level_per_eV_per_atom": 0.11, "mean_states_per_eV_per_atom_in_ranges_from_the_fermi_level": {"−1.5 to 0 eV": 0.74, "−0.3 to 0 eV": 0.36, "0 to 0.3 eV": 0.23, "0 to 1.5 eV": 0.51}, "shares_at_the_fermi_level_percent": {"Sc 3d": 57, "Fe 3d": 20, "Al 3p": 7, "Sn 5p": 6, "the rest": 10}, "states_at_the_fermi_level_per_eV_per_atom_of_its_element": {"Sc 3d": 0.19, "Fe 3d": 0.2, "Al 3p": 0.024, "Sn 5s": 0.001, "Sn 5p": 0.029}}, "structure": {"cell": {"a": 6.991, "c": 4.092}, "sites": [["Sc", "3f", 0.3812, 0, 0], ["Fe", "1a", 0, 0, 0], ["Al", "3g", 0.7799, 0, 0.5], ["Sn", "2d", "1/3", "2/3", 0.5]], "relaxed_in": "r²SCAN", "starting_structure": "a calculated one from the Alexandria database"}, "ground_state": {"method": "r²SCAN", "program": "our DFT code", "energy_above_hull_meV_per_atom": 48, "magnetic_order": "antiferromagnetic"}, "notes_on_the_results": {"notes": ["Within 1.5 eV of the Fermi level the density of states, per eV and atom and averaged over about 0.1 eV, is highest (0.97) at −1.20 eV. It stays above half of that from −2.63 to −0.18 eV, which reaches beyond those 1.5 eV. Within 1.5 eV of the Fermi level it is lowest (0.11) at the Fermi level."]}, "run_times": {"this_property": ["Our DFT code, r²SCAN single point with density of states (18 atoms, 7×7×7 k-mesh, 13×13×13 k-mesh for the density of states, spin-polarised): 4.4 min on 16 vCPUs (AMD EPYC)."]}}